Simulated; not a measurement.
{"formula": "Na2Ni(PO4)F", "space_group": "P2_1/c", "property": "magnetic ordering temperature, exchange couplings and magnons", "method": {"name": "r²SCAN+U (U = 2.4 eV on Ni) fit to collinear orders' energies, with a classical Monte Carlo", "program": "The DFT code and UppASD 6.0.2", "known_error": "On oxides and fluorides with a U it was mostly too low, and came within a quarter of the measured ordering temperature for 7 of 9 in our first test but only 1 of 11 in a second, where it gave 0.1 to 2 times the measured one, and it was far too high for a ferromagnetic iodide."}, "notes": ["These values belong to the calculated collinear order, which may well not be the real one, and another order would have others.", "The couplings are from the energies of collinear orders, with the relaxed crystal held. 18 runs were made, in cells of up to 144 atoms. The k-meshes have 9 to 15 points.", "The model leaves out anisotropy, which can hold a collinear order against a small gain.", "The Curie–Weiss temperature is much rougher than an ordering temperature, and can have the wrong sign where couplings compete.", "A coupling's neighbours are the number of such pairs that an atom of its first site has, on average.", "With the same couplings, quantum spins S would have mean-field and Curie–Weiss temperatures (S + 1)/S times as large as these classical ones.", "With a U the couplings and magnons may still be too strong. Classical spins order too low, which can hide that in the temperature.", "An element's sites are numbered as they come in the structure.", "The remaining notes are on the crystal's structure and ground state.", "In our tests on oxides of divalent Mn or Ni, the gap in r²SCAN with a U was mostly too narrow, by up to 1.8 eV.", "r²SCAN+U can choose the wrong magnetic order, or give one to a crystal that really has none."], "caution": "Some of these results are doubtful; see the notes after them.", "structure": {"cell": {"a": 13.445, "b": 5.18, "c": 13.702, "beta": 120.53}, "sites": [["Na", "4e", 0.0818, 0.2282, 0.4129], ["Na", "4e", 0.1709, 0.737, 0.0806], ["Na", "4e", 0.3294, 0.2378, 0.6606], ["Na", "4e", 0.418, 0.74, 0.5811], ["Ni", "4e", 0.1769, 0.7141, 0.352], ["Ni", "4e", 0.3228, 0.2218, 0.9252], ["P", "4e", 0.0881, 0.1996, 0.177], ["P", "4e", 0.4116, 0.7066, 0.8383], ["O", "4e", 0.0418, 0.7368, 0.879], ["O", "4e", 0.1071, 0.5952, 0.7006], ["O", "4e", 0.132, 0.2141, 0.5993], ["O", "4e", 0.1533, 0.1588, 0.7929], ["O", "4e", 0.3454, 0.6491, 0.3875], ["O", "4e", 0.3678, 0.7122, 0.2162], ["O", "4e", 0.3935, 0.0881, 0.3449], ["O", "4e", 0.4587, 0.2288, 0.0886], ["F", "4e", 0.2477, 0.0046, 1], ["F", "4e", 0.2526, 0.5055, 0.9717]], "relaxed_in": "r²SCAN+U (U = 2.4 eV on Ni)", "starting_structure": "a measured one from the Crystallography Open Database"}, "values": {"curie_temperature_K": null, "mean_field_temperature_K": null, "curie_weiss_temperature_K": 12, "model_keeps_the_order": false, "magnon_bandwidth_meV": null, "mean_spins_with_what_they_induce_μB": {"Ni1": 2.0, "Ni2": 2.0}, "chief_couplings": [{"pair": "Ni1–Ni2", "distance_Å": 2.82, "neighbours": 1, "J_meV": 2.71}, {"pair": "Ni1–Ni2", "distance_Å": 3.38, "neighbours": 1, "J_meV": 0.25}, {"pair": "Ni1–Ni2", "distance_Å": 5.81, "neighbours": 1, "J_meV": 0.13}, {"pair": "Ni1–Ni2", "distance_Å": 5.81, "neighbours": 1, "J_meV": 0.12}, {"pair": "Ni1–Ni1", "distance_Å": 4.86, "neighbours": 2, "J_meV": -0.07}, {"pair": "Ni2–Ni2", "distance_Å": 5.03, "neighbours": 1, "J_meV": -0.31}]}, "ground_state": {"method": "r²SCAN+U", "program": "dft", "energy_above_hull_meV_per_atom": 0, "magnetic_order": "ferromagnetic", "kind_of_order_is_decided_in_this_method": false}, "notes_on_the_results": {"notes": ["They are fitted to E = −Σ J e·e over pairs of unit vectors, so a positive J favours parallel spins. There are 12 couplings, out to 7.5 Å, which take in those of longer bonds. Of the couplings, 6 are too small to tell from none, and taken as none. The fit misses the energies by 0.01 meV per spin, where those energies span 3.2 meV per spin.", "All of one atom's couplings add up to: Ni1 +3.08, Ni2 +2.90 meV.", "Cooled in UppASD, the model ends in a spiral or canted state, 0.03 meV per spin below this order. That gain is 2.2% of the cooled state's energy. In that state the Ni2–Ni2 pairs at 5.03 Å that are parallel in this order have a mean cosine of −0.54, and the Ni1–Ni2 pairs at 5.81 Å that are parallel in this order have a mean cosine of +0.45.", "In a classical Monte Carlo (UppASD) the cooled state orders at 0.68 K, against 12 K in mean field. Since that state isn't the collinear order that was calculated, neither of its temperatures is given as a value. In one direction its order has next to no stiffness, since its layers or chains are hardly coupled or since couplings cancel, and a lone layer or chain of such spins never quite orders. So the Monte Carlo's figure is only an estimate: the temperature at which the order spreads across the finite sample that was simulated, or across one of its layers. Whether and where the real crystal orders would depend on its anisotropy and on quantum fluctuations, which are left out.", "The remaining notes are on the crystal's structure and ground state.", "The magnetic order is undecided, since the lowest states are too close to rank with confidence.", "The gap depends on the order: in r²SCAN+U and on the same k-points, another state, with opposed spins and no net moment, has a gap that is 0.09 eV wider."]}, "run_times": {"this_property": ["r²SCAN+U single point, 18 runs (spin-polarised): from 14 s (72 atoms, 15 k-points) to 3.7 min (144 atoms, 9 k-points) on 16 vCPUs, summing to 27 min.", "UppASD, classical Heisenberg Monte Carlo temperature scan with the model's ground state (8 spins and 22 couplings per cell, supercells of some thousands of spins): 27 s on 16 vCPUs (AMD EPYC).", "Together these used 7.2 vCPU-hours."]}}